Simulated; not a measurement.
{"formula": "Hf6FeGa2", "space_group": "P-62m", "property": "surface energy and work function", "of": {"face": "(1 1 -2 0)", "terminations": ["2 Hf, with FeGa2 at 0.96 Å beneath it as cut", "Hf, with 2 Hf at 0.40 Å beneath it as cut"]}, "method": {"name": "r²SCAN on a slab", "program": "dft", "known_error": "In our r²SCAN tests on four faces of Fe and Ni, work functions were 0.25 to 1.0 eV too low, and Fe's mean surface energy matched measurement; other magnets' are untested."}, "notes": ["The slab was started in the crystal's magnetic order, and no other was tried at the face.", "The surface stress is rough: in our test on one face of a metal, it went from 0.8 to 1.9 N/m with the mesh and the thickness.", "The moments are sizes, for each element's outermost atoms, however deep those lie. Each is within a sphere whose radius is about 0.4 of its atom's shortest bond, so a change in that bond at the face changes the value by that alone.", "The cut breaks 22.4 Hf–Hf (3.16 to 3.20 Å), 17.9 Hf–Ga (2.89 to 2.95 Å) and 2.2 Hf–Fe (3.04 Å) bonds per nm², for the two new faces together.", "The slab's two sides differ, so its energy and stress are their means, and any pair of numbers is in the order of the terminations.", "The slab is bare and stoichiometric. A learned potential (PET-OMat) chose its cut and starting positions, from which r²SCAN relaxed it, with its middle held. A reconstruction may have been missed, and no other thickness was tried.", "The values leave out spin–orbit coupling.", "The remaining notes are on the crystal's structure and ground state.", "r²SCAN puts the magnetic metals Cr, Fe and Co too low in energy beside many of their compounds, so one that has been made can seem unstable, most of all where that element is among its competing phases.", "r²SCAN can give a metal moments that are too large, or that the real one lacks, and can choose the wrong order."], "caution": "The crystal's structure or ground state is in some doubt; see the notes after the results.", "values": {"mean_surface_energy_J_per_m2": 1.85, "work_function_eV": [3.51, 3.75], "mean_tensile_surface_stress_averaged_over_directions_N_per_m": 1.3, "outer_atoms_move_out_from_slab_middle_A": [{"Hf": -0.13}, {"Hf": -0.04}], "moment_within_spheres_of_topmost_atoms_μB": [{"Fe": 0.11}, {"Fe": 1.25}], "their_moment_within_spheres_in_the_crystal_μB": [{"Fe": 1.31}, {"Fe": 1.31}]}, "structure": {"cell": {"a": 7.726, "c": 3.338}, "sites": [["Hf", "3f", 0.3972, 0, 0], ["Hf", "3g", 0.749, 0, 0.5], ["Fe", "1a", 0, 0, 0], ["Ga", "2d", "1/3", "2/3", 0.5]], "relaxed_in": "r²SCAN", "starting_structure": "a calculated one from the Materials Project", "slab": {"atoms": 36, "thickness_A": 15.4, "surface_cell": {"a": 3.34, "b": 13.4, "gamma": 90.0}}}, "ground_state": {"method": "r²SCAN", "program": "dft", "energy_above_hull_meV_per_atom": 33, "magnetic_order": "antiferromagnetic"}, "notes_on_the_results": {"notes": ["The remaining notes are on the crystal's structure and ground state.", "In its magnetic order, a distortion shifts atoms by up to 0.02 Å, which is averaged out in the structure that is given."]}, "run_times": {"this_property": ["The learned potential PET-OMat, first guess at the structure, which DFT may not use (18 atoms): 9 s on 4 vCPUs (AMD EPYC).", "The learned potential PET-OMat, screening and relaxations of candidate slabs, 3 runs (at most 96 atoms): from 28 s (1 face) to 90 s (7 faces) on 16 vCPUs (AMD EPYC), summing to 3.0 min.", "r²SCAN relaxation in a fixed cell, 4 runs (spin-polarised, cell with vacuum): from 97 s (18 atoms, 55 k-points, 4 steps) to 14 min (72 atoms, 15 k-points, 6 steps) on 16 vCPUs (AMD EPYC), summing to 27 min.", "r²SCAN single point, 5 runs (spin-polarised): from 2.1 min (18 atoms, 680 k-points) to 9.5 min (36 atoms, 85 k-points, cell with vacuum) on 16 vCPUs (AMD EPYC), summing to 19 min.", "r²SCAN single point, 2 runs (72 atoms, 40 k-points, spin-polarised, cell with vacuum): 6.4 to 13 min each on 32 vCPUs (AMD EPYC).", "Together these used 23 vCPU-hours.", "These runs were for 4 cuts of its faces together."]}}